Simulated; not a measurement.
{"formula": "Y4Zr3O12", "space_group": "P-1", "property": "point defect", "of": {"defect": "Zr on Y's site", "site": ["Y", "2i", 0.3871, 0.6996, 0.8659]}, "method": {"name": "r²SCAN supercell at one k-point, searched from several starting structures in PBEsol, corrected for its size, and set against HSE06's band edges", "program": "VASP 6.6.1, with our DFT code for the band edges and the permittivity, and pydefect 0.10.1 for the correction", "known_error": "This sort of defect wasn't checked systematically, but donors' levels deeper than 0.1 eV were 0.4 eV from measured ones on average, and anion vacancies' 0.6 eV; formation energies were 0.5 eV off for Schottky and Frenkel pairs, nearly all in halides, and a like calculation of neutral oxygen vacancies was 0.8 eV off."}, "notes": ["Where Zr has a partly filled d or f shell, its levels are less sure, since r²SCAN misplaces such a shell.", "The remaining notes are on the crystal's structure and ground state.", "The gap in r²SCAN is typically 20 to 30% too narrow, by our tests."], "values": {"host_band_gap_eV": 5.83, "stable_charges": [1, 0, -2, -3], "further_charges_may_be_stable": true, "transition_levels": [{"charges": "+1/0", "above_valence_band_eV": 5.02, "below_conduction_band_eV": 0.81, "kind": "electron localised at the defect"}, {"charges": "0/-2", "above_valence_band_eV": 5.25, "below_conduction_band_eV": 0.58}, {"charges": "-2/-3", "above_valence_band_eV": 5.32, "below_conduction_band_eV": 0.5}], "formation_energy_with_fermi_level_at_valence_band_top_eV": {"+1": -4.23, "0": 0.79, "-1": 6.04, "-2": 11.29, "-3": 16.61}, "formation_energy_with_fermi_level_in_mid_gap_eV": -1.32, "growth_for_these_energies": {"favours_the_defect": "most", "chemical_potentials_from_elements_at_0_K_eV": {"Zr": -0.31, "Y": -1.53}, "in_equilibrium_with": ["solid Y₂Zr₄O₁₁ from our own calculations", "solid ZrO (structure by analogy)"]}, "opposite_growth": {"chemical_potentials_from_elements_at_0_K_eV": {"Zr": -9.24, "Y": -8.03}, "in_equilibrium_with": ["O₂ gas at 1000 K and 1 bar", "solid Y₂O₃ from the Materials Project"], "adds_to_formation_energy_eV": 2.43}, "unpaired_electrons": {"+1": 0, "0": 1, "-2": 1, "-3": 0}, "capture_of_a_carrier": {"charge_before": 0, "captures": "hole", "zero_phonon_line_eV": 5.02, "relaxation_energy_eV": 0.99, "mean_phonon_energy_meV": 64, "huang_rhys_factor": 15.5, "classical_barrier_to_nonradiative_capture_eV": 4.1, "emission_peak_if_radiative_eV": 4.03, "emission_width_at_300_K_eV": 0.64}}, "structure": {"cell": {"a": 6.318, "b": 6.37, "c": 6.552, "alpha": 99.88, "beta": 98.48, "gamma": 99.61}, "sites": [["Y", "2i", 0.3027, 0.1345, 0.6097], ["Y", "2i", 0.3871, 0.6996, 0.8659], ["Zr", "1a", 0, 0, 0], ["Zr", "2i", 0.1518, 0.6025, 0.3301], ["O", "2i", 0.0224, 0.6788, 0.8823], ["O", "2i", 0.0787, 0.9126, 0.3046], ["O", "2i", 0.1716, 0.4303, 0.5746], ["O", "2i", 0.3138, 0.0662, 0.9406], ["O", "2i", 0.4114, 0.8115, 0.5657], ["O", "2i", 0.4137, 0.5837, 0.1795]], "relaxed_in": "r²SCAN", "starting_structure": "a calculated one from the Materials Project"}, "ground_state": {"method": "r²SCAN", "program": "our DFT code", "energy_above_hull_meV_per_atom": 0, "magnetic_order": "none"}, "notes_on_the_results": {"notes": ["Charges from +1 to −3 were calculated, in a supercell of 76 atoms whose images lie 9.7 Å apart. There, at one mean-value k-point, away from Γ, VASP relaxed 20 defect structures with PBEsol, and then, with r²SCAN, the best at each charge that the defect held. A relaxation stops, often at its first step in the second functional, once it is predicted to gain under 4 meV more in the first or 8 meV in the second, and that gain is counted. One that runs out of steps may have up to 50 meV left. The size correction (after Kumagai and Oba) uses a static permittivity of 17 to 22 by axis. Of two sites it is on the one that is lowest at a charge of +1, by 0.05 eV in PBEsol. Its other charges were started only there, and on another site its levels may differ.", "Aligned by the mean electrostatic potential, HSE06's valence-band top lies 0.75 eV below r²SCAN's, and its conduction-band bottom 0.37 eV above r²SCAN's, whose gap is 4.70 eV with the supercell's settings. Unless it is said below, a deep level stays put while those edges move, so its depth changes by that edge's shift.", "At the level (+1/0) the electron is localised on a single Zr (one with 6 O neighbours). Its energy is taken from the orbital that it fills, in the distorted cell with that orbital empty, since r²SCAN would spread it out, and moves with the conduction-band bottom from r²SCAN to HSE06. The level (0/−2) takes more than one electron at once, but there the charge −1 lies 0.00 eV higher, so near that a negative U isn't shown.", "At a charge of +1, it has 7 O at 2.10 to 2.31 Å, where Y had 7 O at 2.22 to 2.44 Å. At a charge of −2, with one unpaired electron and 55% of the atoms' spin on three Zr, it has 6 O at 2.07 to 2.41 Å, where Y had 7 O at 2.22 to 2.44 Å (of which 1 O is now 2.65 Å away), and lies 0.3 Å off the site. At a charge of −3, it has 7 O at 2.06 to 2.63 Å, where Y had 7 O at 2.22 to 2.44 Å, and lies 0.3 Å off the site. At a charge of 0 the defect has the localised electron. 72% of its orbital is on one Zr. The Zr's 6 bonds to O, of 2.05 to 2.17 Å, lengthen by between 0.04 and 0.13 Å.", "At a charge of 0 the defect can capture a hole from the valence-band top, which frees 5.02 eV. The atoms then move, by 2.0 amu^½ Å in mass-weighted distance, and give 0.99 eV to phonons, so the emission peaks at 4.03 eV. Of that relaxation, 0.32 eV is the correction for the cell's size, mostly for the ions' polarisation beyond it. The motion and its forces are only those within the cell. By the forces that set off that motion, the phonons' mean energy is 64 meV, and so the Huang–Rhys factor is 15. That makes the band 0.59 eV wide at half its height in the cold, and 0.64 eV at 300 K. The two states' parabolas cross 4.1 eV up, which is the classical barrier to capture without light. Any error in HSE06's gap passes into these energies. Stiff modes rule the phonons' mean energy, so the Huang–Rhys factor is a lower bound. The hole is taken from its band's edge, though by this method it first traps itself in this crystal, by 0.74 eV, which would lower the zero-phonon line by as much. In our tests in GaN, this method's emission peaks were 0.15 to 0.9 eV too low.", "By this method an electron also traps itself in the perfect crystal, by 0.49 eV, so no more than the rest of its depth binds it to the defect.", "O₂ is taken as no richer than at 1000 K and 1 bar, and all else is at 0 K. With the Fermi level less than 4.23 eV above the valence-band top, or less than 0.29 eV below the conduction-band bottom, its energy is below zero, so it would form until it had pushed the Fermi level back.", "By this method, the last electron at a charge of −2 and −3 is bound hardly more deeply, if at all, than one that traps itself in the perfect crystal, which gains 0.49 eV with its self-interaction avoided. So it may belong or pass to the host, and those charges may not be stable. Only the nearest neighbours are listed, so longer bonds may be left out. HSE06 often makes so wide a gap too narrow, by a few tenths of an eV or, in the widest, by over 2 eV, so levels may lie further from one edge or both than is given, and one just inside the true gap may be missed. The edges' error also passes into the formation energies of charged states, and of those with a shallow or localised carrier."]}, "run_times": {"this_property": ["Our DFT code, r²SCAN single point (19 atoms, 48 k-points): 14 s on 4 vCPUs (Intel Xeon).", "Our DFT code, HSE06 single point with band energies (19 atoms, 3×3×3 k-mesh, bands at 8 k-points): 1.9 min on 16 vCPUs (Intel Xeon).", "Our DFT code, r²SCAN single point with band energies (19 atoms, 100 k-points, bands at 4 k-points): 33 s on 4 vCPUs (Intel Xeon Platinum 8488C).", "Our DFT code, r²SCAN DFPT Γ-point phonons, permittivity and Born charges with their ground state (19 atoms, 48 k-points, further k-points of its own for the field's response): 32 s on 16 vCPUs (AMD EPYC).", "pydefect, finite-size charge corrections, 29 runs: 2 to 4 s each on 4 vCPUs (AMD EPYC), summing to 71 s.", "Its runs, timed or not, include those on the perfect crystal, and any on an element, but not those behind its hull of competing phases."]}}